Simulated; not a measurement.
{"formula": "AlW2MoO8", "space_group": "P2/c", "property": "Bader charges", "method": {"name": "r²SCAN+U (U = 3 eV on W and 2.7 eV on Mo), with Bader's analysis of the density", "program": "our DFT code", "known_error": "In our tests on over 100 crystals, our DFT code's and VASP's mean charges of an element differed by 0.01 e in the median, and by about 0.3 e at most, in perchlorates, where our DFT code's match a calculation with all the electrons."}, "notes": ["Sites are numbered by element in the order of the structure's list, and are given only where an element's atoms differ by 0.05 e or more.", "A Bader charge is not an oxidation state: in a salt it's usually smaller, and in an alloy it also counts how the atoms share the space.", "Our own script averages the atoms' charges, and gives any maximum of the density on a bond between two like atoms of a non-metal or metalloid to those atoms.", "The values leave out spin–orbit coupling.", "The remaining notes are on the crystal's structure and ground state.", "The gap in r²SCAN+U may be too narrow, but a U on Mo or W can also open a gap in a crystal that is really a metal.", "The magnetic orders were compared without spin–orbit coupling, which is strong on W, and can change which is lowest.", "r²SCAN+U can choose the wrong magnetic order, or give one to a crystal that really has none."], "caution": "The crystal's structure or ground state is in some doubt; see the notes after the results.", "values": {"mean_charges_e": {"Al": 2.6, "W": 2.89, "Mo": 2.05, "O": -1.3}, "charges_of_unlike_sites_e": {"O1": -1.25, "O2": -1.34, "O3": -1.27, "O4": -1.35}, "mean_basin_volumes_Å3": {"Al": 3.4, "W": 9.8, "Mo": 12.1, "O": 11.9}}, "structure": {"cell": {"a": 5.115, "b": 5.579, "c": 10.339, "beta": 118.26}, "sites": [["Al", "2e", 0, 0.166, 0.25], ["W", "4g", 0.2576, 0.3404, 0.0026], ["Mo", "2f", 0.5, 0.8625, 0.25], ["O", "4g", 0.1916, 0.3867, 0.6066], ["O", "4g", 0.1984, 0.1351, 0.1392], ["O", "4g", 0.2546, 0.1167, 0.8688], ["O", "4g", 0.3023, 0.3773, 0.3807]], "relaxed_in": "r²SCAN+U (U = 3 eV on W and 2.7 eV on Mo)", "starting_structure": "a calculated one from the Alexandria database"}, "ground_state": {"method": "r²SCAN+U", "program": "our DFT code", "energy_above_hull_meV_per_atom": 66, "magnetic_order": "antiferromagnetic"}, "notes_on_the_results": {"notes": ["The remaining notes are on the crystal's structure and ground state.", "A U works against bonds between atoms of Mo or W, and favours moments in their place. In this crystal, atoms of Mo or W have moments, and their polyhedra share edges or faces. Not all such neighbours really bond. But if these do, their moments, their couplings and the gap may be false, and a form with shorter bonds may be more stable. An oxide may also seem much more stable than it is: of 36 with such moments, the U lowered the energy above the hull in 28, and by over 100 meV per atom in 11."]}, "run_times": {"this_property": ["Our DFT code, r²SCAN+U single point with Bader charges (48 atoms, 84 k-points, spin-polarised): 72 s on 16 vCPUs (AMD EPYC)."]}}